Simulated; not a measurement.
{"formula": "LaScRuGe2", "space_group": "I-4m2", "property": "band gap", "method": {"name": "HSE06, without phonons or spin–orbit coupling", "program": "dft", "known_error": "In our tests HSE06 closed several narrow gaps, of up to 0.3 eV, and an optical one of 0.75 eV. A zero can also be false where the real crystal has a lower symmetry."}, "structure": {"cell": {"a": 4.167, "c": 11.715}, "sites": [["La", "2a", 0, 0, 0], ["Sc", "2c", 0, 0.5, 0.25], ["Ru", "2d", 0, 0.5, 0.75], ["Ge", "4e", 0, 0, 0.3894]], "relaxed_in": "r²SCAN", "starting_structure": "a calculated one from the Alexandria database"}, "values": {"band_gap_eV": 0.0}, "ground_state": {"method": "r²SCAN", "program": "dft", "energy_above_hull_meV_per_atom": 81, "band_gap_eV": 0.0, "magnetic_order": "none"}, "run_times": {"this_property": ["HSE06 single point with band energies (5 atoms, 147 k-points, bands at 8 k-points): 21 s on 16 vCPUs (AMD EPYC)."]}}